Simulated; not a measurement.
{"material": "Pm-3m TaIr₃(100) on I4₁md TaP(001)", "family": "joints between two conductors", "design": {"substrate": "TaP", "film": "TaIr3", "fit": 1}, "method": "One abrupt interface between two stoichiometric slabs in vacuum, at 0 K, with the film strained to the substrate. Indices are on the axes of each space group's standard setting. Each crystal was relaxed beforehand in r²SCAN+rVV10 in VASP. The learned potential PET-MAD ranked its faces and endings, and with D3 chose the arrangement, and but for magnetic metals and some other magnets set the film's thinning and inner displacements and each slab's far face, which DFT holds as they are. On earlier builds of our DFT code (PAW, 480 eV, dipole correction), r²SCAN+rVV10 first relaxed up to 6 Å on each side of the interface, and the same atoms of each slab alone, for up to three pairs of endings. The reported pair is the one that then had the highest work of separation less the cost of its two cuts, which is the potential's less what the bare slabs gain in DFT. The (001) of TaP is cut with its metal outermost. Wherever its bare slab's outer plane isn't yet wholly of P, the method starts that slab again with its outer bilayer slid and turned over, so that each Ta lies over an atom of P in the next bilayer, and each P over one of Ta. The film is then joined to the substrate again. PET-MAD, with D3, tries 48 placings of the two relaxed slabs as rigid bodies, and r²SCAN+rVV10 relaxes the best. That cell ends 0.57 J/m² above the first, so the first is reported. In the reported joined cell, TaP's outer plane is still wholly of Ta. The other bare slab is the search's own, and may not be its lowest.", "check_against_measurements": {"summary": "The works were compared with published values for 30 pairs. The 6 pairs of solid elements, whose values rest on estimated surface energies, were 0.27 J/m² off (root mean square), but the 24 of a metal on a carbide, nitride or boride, mostly measured as liquid drops and then raised by 28% (the median by which the solid metals' calculated surface energies exceed their liquids' measured surface tensions), were 1.3 J/m² too high on average, and their differences hardly beat predicting none (1.15 against 1.26 J/m²). The work functions of 41 faces, nearly all of elements, were 0.31 eV off, and 0.11 eV too low on average. Works between other compounds, and the distance, are unchecked. About a fifth of the library was added after this comparison: most of its magnets, ordered alloys and semimetals, every crystal of over 24 atoms, and those with Pr, Nd or a noble gas.", "properties": {"work of separation": {"bar": "missed, with an error in a change of 1.18 J/m², against a bar of 0.45 and 1.44 for predicting no change", "least_change_taken_as_resolved": "1.45 J/m²"}, "contact potential": {"bar": "missed, with an error in a change of 0.41 eV, against a bar of 0.30 and 0.82 for predicting no change", "least_change_taken_as_resolved": "0.45 eV"}}}, "warnings": ["Nothing tests how far the two crystals would react in time, or whether this interface could be grown. Other faces, endings or oxygen contents can give very different values."], "caution": "Some of these results are doubtful; see the notes after them.", "substrate": {"formula": "TaP", "space_group": "I4_1md", "lattice_lengths_A": [3.318, 3.318, 11.35], "face": "(001)", "cells_in_the_ending": 1, "outer_planes_before_relaxing": "Ta, P at 0.9 Å, Ta at 2.8 Å", "on_the_relaxed_bare_face": "each element's outermost atom lies at a depth of 0.0 Å for P and 0.9 Å for Ta", "bare_work_function_eV": 4.43}, "film": {"formula": "TaIr3", "space_group": "Pm-3m", "lattice_lengths_A": [3.886, 3.886, 3.886], "face": "(100)", "cells_in_the_ending": 1, "outer_planes_before_relaxing": "Ir₂, TaIr at 1.9 Å", "on_the_relaxed_bare_face": "each element's outermost atom lies at a depth of 0.0 Å for Ir and 1.9 Å for Ta", "note": "The lattice lengths are the unstrained crystal's, and the bare levels the strained film's.", "bare_work_function_eV": 5.09}, "fit": "4 cells of TaIr₃(100) on 5 of TaP(001), with [001] along [2-10], in 55.0 Å² and 98 atoms; the film is strained by −4.5% and −4.5% in the plane and +3.2% along its normal", "values": {"work_of_separation_J_per_m2": 4.36, "shortest_distance_across_A": 2.57, "contact_potential_eV": 0.66}, "standard_errors": {}, "definitions": {"work_of_separation_J_per_m2": "The energy to part the interface into two relaxed slabs, with the film still strained.", "shortest_distance_across_A": "The shortest distance between an atom of the substrate and one of the film.", "contact_potential_eV": "The film's work function less the substrate's, on the bare faces that join."}, "search": ["the learned potential PET-MAD, with D3's dispersion, relaxed 32 placings of 2 pairs of endings, and has a work of separation of 6.17 J/m² for this one, against its own bare slabs", "TaP ends, before relaxing and in one cell of its face, in Ta, P at 0.9 Å, Ta at 2.8 Å", "TaIr₃ ends, before relaxing and in one cell of its face, in Ir₂, TaIr at 1.9 Å"], "other_endings": ["ranked 0.62 J/m² behind, before the first pair was started again, was the pair with TaIr₃ ending in TaIr, Ir₂ at 1.9 Å", "only the first pair of endings was started again, so the others' values aren't given"], "bonding": "shortest distance across 2.57 Å (Ir–Ta, the film's atom first); contacts within 1.17 times their covalent radii and 0.7 Å of both atoms' shortest: Ir–Ta 29.1 per nm² at 2.57–3.01 Å", "structure": {"cell_A": [[3.318, 6.635, 0.0], [-6.635, 3.318, 0.0], [0.0, 0.0, 38.4]], "symbols": "P Ta P Ta P Ta P Ta P Ta P Ta P Ta P Ta P Ta P Ta P Ta P Ta P Ta P Ta P Ta P Ta P Ta P Ta P Ta P Ta P Ta P Ta P Ta P Ta P Ta Ta Ir Ir Ir Ta Ir Ir Ir Ta Ir Ir Ir Ta Ir Ir Ir Ta Ir Ir Ir Ta Ir Ir Ir Ta Ir Ir Ir Ta Ir Ir Ir Ta Ir Ir Ir Ta Ir Ir Ir Ta Ir Ir Ir Ta Ir Ir Ir", "substrate_atoms": 50, "positions_from_the_learned_potential_A": [[-1.66, 4.96, 6.87], [-3.31, 3.3, 7.78], [-3.32, 4.97, 9.72], [-1.66, 3.31, 10.69], [-3.32, 3.32, 12.56], [-1.66, 4.98, 13.51], [-1.66, 3.32, 15.4], [-3.33, 4.98, 16.3], [-1.7, 4.94, 18.2], [-0.11, 6.62, 19.12], [-1.66, 8.28, 6.87], [-3.31, 6.62, 7.78], [-3.32, 8.28, 9.72], [-1.66, 6.63, 10.69], [-3.32, 6.64, 12.56], [-1.66, 8.29, 13.51], [-1.67, 6.64, 15.39], [-3.34, 8.3, 16.3], [-1.67, 8.3, 18.14], [-3.32, 3.26, 19.1], [-4.97, 4.96, 6.87], [-3.31, 9.94, 7.78], [0.0, 1.65, 9.72], [-4.98, 3.31, 10.69], [-6.64, 3.32, 12.56], [-4.98, 4.98, 13.51], [-4.98, 3.32, 15.39], [-0.0, 1.66, 16.32], [-4.95, 5.02, 18.2], [-3.33, 6.7, 19.1], [1.66, 4.96, 6.87], [0.01, 3.3, 7.78], [0.0, 4.97, 9.72], [-4.98, 6.63, 10.69], [0.0, 3.32, 12.56], [1.66, 4.98, 13.51], [1.64, 3.32, 15.4], [-0.01, 4.98, 16.32], [1.64, 5.04, 18.23], [-6.55, 3.35, 19.12], [-1.66, 1.65, 6.87], [0.01, 6.62, 7.78], [0.0, 8.28, 9.72], [1.66, 6.63, 10.69], [0.0, 6.64, 12.56], [-1.66, 1.66, 13.51], [1.65, 6.64, 15.4], [0.01, 8.29, 16.3], [-1.65, 1.61, 18.23], [-0.01, 3.32, 19.25], [-2.5, 2.49, 31.53], [-0.02, 3.32, 31.45], [-1.67, 4.15, 29.49], [-0.84, 1.66, 29.49], [-2.5, 2.49, 27.47], [-0.02, 3.32, 27.49], [-1.68, 4.15, 25.49], [-0.85, 1.66, 25.49], [-2.49, 2.51, 23.51], [-0.01, 3.32, 23.46], [-1.88, 3.78, 21.31], [-0.47, 1.47, 21.31], [-0.84, 5.81, 31.53], [1.64, 6.64, 31.45], [-0.02, 7.47, 29.49], [0.81, 4.98, 29.49], [-0.85, 5.81, 27.47], [1.64, 6.64, 27.49], [-0.02, 7.47, 25.48], [0.82, 4.98, 25.49], [-0.82, 5.79, 23.52], [1.64, 6.64, 23.42], [0.18, 7.9, 21.33], [0.44, 5.18, 21.31], [-5.82, 4.15, 31.53], [-3.33, 4.98, 31.45], [-4.99, 5.81, 29.49], [-4.16, 3.32, 29.49], [-5.82, 4.15, 27.47], [-3.33, 4.98, 27.49], [-4.99, 5.81, 25.48], [-4.16, 3.32, 25.48], [-5.84, 4.16, 23.52], [-3.34, 4.98, 23.42], [-4.79, 6.2, 21.31], [-4.58, 3.52, 21.34], [-4.16, 7.47, 31.53], [-1.68, 8.3, 31.45], [-3.33, 9.13, 29.49], [-2.5, 6.64, 29.49], [-4.16, 7.47, 27.47], [-1.68, 8.3, 27.49], [-3.33, 9.13, 25.48], [-2.5, 6.64, 25.48], [-4.17, 7.45, 23.51], [-1.67, 8.3, 23.42], [-3.53, 8.71, 21.34], [-2.08, 6.45, 21.35]], "relaxed_positions_A": [[-1.66, 4.96, 6.87], [-3.31, 3.3, 7.78], [-3.32, 4.97, 9.72], [-1.66, 3.31, 10.69], [-3.32, 3.32, 12.56], [-1.66, 4.98, 13.51], [-1.65, 3.32, 15.4], [-3.32, 4.98, 16.33], [-1.7, 4.94, 18.23], [-0.09, 6.62, 19.19], [-1.66, 8.28, 6.87], [-3.31, 6.62, 7.78], [-3.32, 8.28, 9.72], [-1.66, 6.63, 10.69], [-3.32, 6.64, 12.56], [-1.66, 8.29, 13.51], [-1.66, 6.64, 15.39], [-3.33, 8.3, 16.33], [-1.66, 8.29, 18.19], [-3.31, 3.25, 19.19], [-4.97, 4.96, 6.87], [-3.31, 9.94, 7.78], [0.0, 1.65, 9.72], [-4.98, 3.31, 10.69], [-6.64, 3.32, 12.56], [-4.98, 4.98, 13.51], [-4.98, 3.32, 15.39], [0.0, 1.66, 16.35], [-4.94, 5.01, 18.23], [-3.33, 6.7, 19.19], [1.66, 4.96, 6.87], [0.01, 3.3, 7.78], [0.0, 4.97, 9.72], [-4.98, 6.63, 10.69], [0.0, 3.32, 12.56], [1.66, 4.98, 13.51], [1.65, 3.32, 15.4], [-0.0, 4.98, 16.35], [1.63, 5.02, 18.25], [-6.55, 3.34, 19.19], [-1.66, 1.65, 6.87], [0.01, 6.62, 7.78], [0.0, 8.28, 9.72], [1.66, 6.63, 10.69], [0.0, 6.64, 12.56], [-1.66, 1.66, 13.51], [1.66, 6.64, 15.39], [0.01, 8.29, 16.33], [-1.64, 1.62, 18.25], [-0.0, 3.32, 19.29], [-2.49, 2.49, 31.66], [-0.01, 3.32, 31.57], [-1.67, 4.15, 29.61], [-0.84, 1.66, 29.61], [-2.5, 2.49, 27.59], [-0.01, 3.32, 27.61], [-1.67, 4.15, 25.59], [-0.84, 1.66, 25.59], [-2.49, 2.51, 23.62], [-0.01, 3.32, 23.54], [-1.87, 3.78, 21.42], [-0.46, 1.45, 21.4], [-0.84, 5.81, 31.66], [1.65, 6.64, 31.57], [-0.01, 7.47, 29.61], [0.82, 4.98, 29.61], [-0.84, 5.81, 27.59], [1.65, 6.64, 27.61], [-0.01, 7.46, 25.59], [0.83, 4.98, 25.59], [-0.82, 5.8, 23.63], [1.65, 6.64, 23.51], [0.21, 7.9, 21.41], [0.44, 5.19, 21.4], [-5.81, 4.15, 31.66], [-3.33, 4.98, 31.57], [-4.98, 5.81, 29.61], [-4.15, 3.32, 29.61], [-5.81, 4.15, 27.59], [-3.33, 4.98, 27.61], [-4.98, 5.81, 25.59], [-4.15, 3.32, 25.59], [-5.84, 4.16, 23.63], [-3.33, 4.98, 23.54], [-4.78, 6.18, 21.42], [-4.56, 3.53, 21.44], [-4.15, 7.47, 31.66], [-1.67, 8.3, 31.57], [-3.33, 9.13, 29.61], [-2.5, 6.64, 29.61], [-4.16, 7.47, 27.59], [-1.67, 8.3, 27.61], [-3.32, 9.14, 25.59], [-2.5, 6.65, 25.59], [-4.16, 7.45, 23.63], [-1.67, 8.3, 23.49], [-3.54, 8.7, 21.41], [-2.09, 6.43, 21.44]], "largest_force_eV_per_A": 0.024}, "notes_on_the_results": {"warnings": ["TaP has few states at its Fermi level, which its faces, strain or doping can therefore move, and it's calculated without spin–orbit coupling.", "Alone, the slab of TaP has rearranged, moving an atom of Ta by 2.0 Å. Its bare levels are that slab's, and the work is measured against it.", "The new slab is one more start, and not a search of the face's reconstructions, and the second joined cell is one more placing. A lower joined cell would have a higher work, and could have another line-up and dipole. The comparison with measurements had each search's own bare slabs and joined cell, so it doesn't test a work that is found this way.", "The pairs of endings were ranked before this one was started again, and another could come first if it were too. The standard errors don't allow for that."]}, "run_times": ["structure search with the learned potential PET-MAD and D3 (98 atoms): 103 s on 16 vCPUs (AMD EPYC).", "r²SCAN+rVV10 relaxation of a slab in our DFT code, 5 runs (48 to 98 atoms): 46 to 182 s each on 16 vCPUs (AMD EPYC, Intel Xeon).", "r²SCAN+rVV10 single point of a slab in our DFT code, 2 runs (98 atoms): 338 to 421 s each on 60 vCPUs (Intel Xeon).", "r²SCAN+rVV10 single point of a slab in our DFT code, 3 runs (48 to 50 atoms): 68 to 245 s each on 16 vCPUs (Intel Xeon).", "r²SCAN+rVV10 single point of a slab in our DFT code, 2 runs (98 atoms): 341 to 424 s each on 60 vCPUs (AMD EPYC).", "r²SCAN+rVV10 single point of a slab in our DFT code, 2 runs (50 atoms): 126 to 338 s each on 16 vCPUs (AMD EPYC, Intel Xeon).", "r²SCAN+rVV10 single point of a slab in our DFT code (48 atoms): 104 s on 32 vCPUs (Intel Xeon).", "r²SCAN+rVV10 relaxation of a slab in our DFT code (50 atoms): 317 s on 8 vCPUs (Intel Xeon).", "search of a film's placings with the learned potential PET-MAD and D3 (98 atoms): 55 s on 16 vCPUs (AMD EPYC).", "r²SCAN+rVV10 relaxation of a slab in our DFT code (98 atoms): 434 s on 16 vCPUs (Intel Xeon)."]}